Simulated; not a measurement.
{"formula": "HgPo", "space_group": "Fm-3m", "property": "optical response and colour of a metal", "method": {"name": "r²SCAN+rVV10", "program": "dft", "known_error": "In our tests on 21 metals, its reflectance near 633 nm missed the measured one by 4 percentage points in the median, but by 19 to 28 in copper, TiN and AuAl₂, and in an earlier test by 38 in VN."}, "notes": ["The spectrum is that of independent particles, without local fields or spin–orbit coupling. The free electrons' damping isn't calculated, but taken as 0.1 eV. The transitions between bands are smeared by 0.1 eV, and their lifetimes, which would smooth peaks and dips, are left out.", "A reflectance is a flat surface's at normal incidence, and the colour is that of its mirror reflection in daylight. They and ε are means over polarisations. The film is free-standing and has that mean ε, and the sunlight is AM1.5G. The sphere is far smaller than the wavelength, and a value for a range is a mean over photon energy.", "The lowest plasmon is taken as the first energy at which ε₁ rises through zero with an ε₂ under 2, or under 5 if that zero is sharp. The strongest peak of energy loss can lie far higher. Over 8 eV ε₁ often grazes zero, so the plasmon can be many eV wide, and another zero could have counted. Its energy hasn't been tested against measurement.", "The remaining notes are on the crystal's structure and ground state.", "A real form can lie above another if it is made at high pressure or temperature. DFT can also misrank two forms, as r²SCAN puts rutile above anatase, and hcp Co above bcc.", "Nearly all the compounds of Po from which the hull is built are copies of like elements' compounds, so a missing competing phase is likelier than usual."], "values": {"unscreened_plasma_energy_of_free_electrons_eV": 6.91, "lowest_plasmon_eV": 11.56, "interband_onset_eV": null, "reflectance_percent": {"450 nm": 77, "550 nm": 71, "633 nm": 66, "650 nm": 65}, "permittivity_at_633_nm": {"ε1": -3.5, "ε2": 43}, "interband_ε2": {"0.5 eV": 10, "0.75 eV": 5.6, "1 eV": 5.1, "1.25 eV": 5.1, "1.5 eV": 14, "2 eV": 41, "3 eV": 8.5, "5 eV": 3.0}, "plasmonic_quality_−ε1/ε2_at_633_nm": 0.08, "colour_CIELAB": {"L*": 88, "a*": -2, "b*": -5, "C*": 5}, "sunlight_absorbed_by_an_opaque_piece_percent": 31, "daylight_through_a_10_nm_film_percent": 10, "absorption_of_a_small_sphere_in_water_um2_per_um3": {"400 to 700 nm": 8.6, "700 to 1350 nm": 6.1}, "mean_interband_ε2_from_800_to_2500_nm": 6.7}, "structure": {"cell": {"a": 6.201}, "sites": [["Hg", "4a", 0, 0, 0], ["Po", "4b", 0.5, 0.5, 0.5]], "relaxed_in": "r²SCAN+rVV10", "starting_structure": "a measured one from the Crystallography Open Database"}, "ground_state": {"method": "r²SCAN+rVV10", "program": "dft", "energy_above_hull_meV_per_atom": 56, "magnetic_order": "none"}, "notes_on_the_results": {"notes": ["The mean ε₁ first rises through zero at 1.32 eV, but with an ε₂ of 7.4 that is too damped to count as a plasmon. The lowest zero that is sharp, or has little loss, is the plasmon at 11.56 eV.", "Up to 8 eV, the mean ε₂ of the transitions between bands has local peaks of 43 at 1.9 eV and 5.3 at 7.4 eV. It is already over 1 at 0.3 eV, the lowest energy that is looked at, so no onset is given. A clear window, in which it stays under 1 just above the plasmon, is looked for only where the plasmon lies under 5 eV.", "Between 0.5 and 5 eV, a small sphere of it in water absorbs with its most prominent peak at 1.28 eV, where its cross-section for each volume is 18 μm² per μm³ and ε is −3.0 + 7.4i. By 5 eV that cross-section has risen further, to 163. The sphere's plasmon needs ε₁ near −3.5 and a small ε₂.", "The remaining notes are on the crystal's structure and ground state.", "The crystal lies 56 meV per atom above another structure of this formula, one built by analogy with a form of HgTe, in space group P3_121."]}, "run_times": {"this_property": ["r²SCAN+rVV10 single point with independent-particle optics (2 atoms, 1,024 k-points, 17 empty bands): 22 s on 4 vCPUs (AMD EPYC)."]}}